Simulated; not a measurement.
{"formula": "Nb2O2(Se2O5)(SeO3)2", "space_group": "Pc", "property": "surface energy and band edges", "of": {"face": "(1 1 0)", "terminations": ["Se, with O at 0.22 Å and O at 0.55 Å beneath it as cut", "Se, with O at 0.60 Å beneath it as cut"]}, "method": {"name": "r²SCAN on a slab", "program": "dft"}, "notes": ["The cut isn't flat, but goes round some atoms.", "The cut breaks 3.1 Se–O (1.69 to 1.84 Å) bonds per nm², for the two new faces together.", "The slab's two sides differ, so its energy and stress are their means, and any pair of numbers is in the order of the terminations.", "The slab is bare and stoichiometric. A learned potential (PET-OMat) chose its cut.", "The remaining notes are on the crystal's structure and ground state.", "The gap in r²SCAN is typically 20 to 30% too narrow, by our tests."], "caution": "Some of these results are doubtful; see the notes after them.", "structure": {"cell": {"a": 11.461, "b": 6.724, "c": 7.59, "beta": 108.95}, "sites": [["Nb", "2a", 0, 0.0043, 0], ["Nb", "2a", 0.3496, 0.4932, 0.8893], ["Se", "2a", 0.0126, 0.4442, 0.7393], ["Se", "2a", 0.336, 0.0567, 0.1524], ["Se", "2a", 0.6613, 0.4824, 0.4333], ["Se", "2a", 0.6739, 0.0709, 0.7794], ["O", "2a", 0.0034, 0.0781, 0.2282], ["O", "2a", 0.011, 0.2871, 0.5592], ["O", "2a", 0.168, 0.4784, 0.8323], ["O", "2a", 0.1828, 0.0144, 0.0538], ["O", "2a", 0.3327, 0.2156, 0.3279], ["O", "2a", 0.3552, 0.4212, 0.6647], ["O", "2a", 0.3595, 0.2133, 0.9899], ["O", "2a", 0.5305, 0.4727, 0.5034], ["O", "2a", 0.5879, 0.0995, 0.3288], ["O", "2a", 0.6775, 0.246, 0.964], ["O", "2a", 0.7669, 0.4157, 0.626], ["O", "2a", 0.8205, 0.0212, 0.3891], ["O", "2a", 0.9921, 0.287, 0.9028]], "relaxed_in": "r²SCAN", "starting_structure": "a calculated one from the Materials Project", "slab": {"atoms": 114, "thickness_A": 17.1, "surface_cell": {"a": 7.59, "b": 13.29, "gamma": 106.3}}}, "values": {"mean_surface_energy_J_per_m2": null, "ionisation_energy_eV": null, "electron_affinity_eV": null}, "ground_state": {"method": "r²SCAN", "program": "dft", "energy_above_hull_meV_per_atom": 0, "magnetic_order": "none"}, "notes_on_the_results": {"notes": ["As cut, the slab has an electric field inside, from a polar cut or from charge that passes between its sides, and it wasn't relaxed. Another termination of this face needn't have one. Such a field tilts a slab's levels, and makes its energy depend on its thickness. So its figures are unreliable, and none is given as a value."], "on_the_method": {"known_error": "None applies, since it gives no value."}}, "run_times": {"this_property": ["The learned potential PET-OMat, first guess at the structure, which DFT may not use (38 atoms): 14 s on 4 vCPUs (AMD EPYC).", "The learned potential PET-OMat, screening and relaxations of candidate slabs, 6 runs: from 3.7 min (at most 128 atoms, 1 face) to 14 min (at most 128 atoms, 13 faces) on 16 vCPUs, summing to 40 min.", "r²SCAN single point, 21 runs: from 10 s (38 atoms, 30 k-points) to 19 min (190 atoms, 30 k-points, cell with vacuum) on 16 vCPUs, summing to 70 min.", "r²SCAN single point (38 atoms, 20 k-points): 46 s on 4 vCPUs (Intel Xeon).", "r²SCAN relaxation in a fixed cell, 3 runs (6 k-points, cell with vacuum): from 49 s (76 atoms, 13 steps) to 4.7 min (114 atoms, 12 steps) on 16 vCPUs, summing to 6.8 min.", "r²SCAN single point with band energies (114 atoms, 6 k-points, bands at 17 k-points, cell with vacuum): 86 s on 16 vCPUs (AMD EPYC).", "r²SCAN single point with band energies, 2 runs (38 atoms, bands at 1 k-point): 21 s (12 k-points) and 26 s (18 k-points) on 4 vCPUs (Intel Xeon).", "HSE06 single point with band energies (38 atoms, 18 k-points, bands at 1 k-point): 77 s on 16 vCPUs (Intel Xeon).", "Together these used 32 vCPU-hours.", "These runs were for 7 cuts of its faces together."]}}